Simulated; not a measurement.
{"title": "Infrared bands before and after a step. Ligand exchange on a hydrogen-ended face, on Si(100)-(2×1), with one H on each dimer atom: BCl₃ binds at Si–H and loses Cl as HCl", "sort": "ligand exchange on a hydrogen-ended face", "process": "Steps of this sort occur in a precursor's half-cycle of atomic layer deposition. These molecules and this surface are one of many combinations that were calculated for comparison, and need not be a working process.", "equation": "Si–H* + BCl₃ → Si–BCl₂* + HCl", "notation": "A star marks what is bound to the surface.", "surface": "Si(100)-(2×1), with one H on each dimer atom", "molecules": ["BCl₃, boron trichloride", "HCl, hydrogen chloride"], "series": [{"series": "on several surfaces: BCl₃ binds at X–H and loses Cl as HCl", "what_changes": "the surface", "here": "Si(100)-(2×1), with one H on each dimer atom"}, {"series": "on Si(100)-(2×1), with one H on each dimer atom: MCl₃ binds at Si–H and loses Cl as HCl", "what_changes": "the central atom M", "here": "B"}, {"series": "on Si(100)-(2×1), with one H on each dimer atom: BL₃ binds at Si–H and loses L as HL", "what_changes": "the ligand L", "here": "Cl"}], "method": {"structures": "The slab was cut from the bulk crystal, with 7 atomic layers and an H-capped back. The lowest 2 layers and their H are held. The cell has r²SCAN+rVV10's own lattice constants. This is the flat monohydride, whereas a wafer that was last cleaned in HF is rougher and richer in H. A learned potential (or in a few steps a rule) proposed the step's product, and r²SCAN+rVV10 in our DFT code relaxed it and the surface before the step. Lower forms may exist. The periodic cell is 10.87 by 10.87 Å at 90°, with about 10 Å of vacuum along z. For this record each method relaxed all but the 32 held atoms again, in that same cell, by our quasi-Newton optimiser on VASP's forces, to 0.015 eV/Å unless a doubt says otherwise.", "dft": "Plane-wave PAW DFT in VASP 6.6.1, with a cutoff of 520 eV, a 2×2 mesh of k-points shifted from Γ by 0.5 and 0.5 of a step, Gaussian smearing of 0.01 eV, a dipole correction, and no spin unless a note says so. A value is r²SCAN+rVV10's unless it names another method.", "vibrations": "Each method's force constants are from central differences of its forces, at ±0.03 Å, or ±0.015 Å for an H on C, N, O, F or another H. Only the atoms whose positions are listed move: the added and the reacting groups, some other groups whose bond to H the step stretches, shortens or turns, and some of the atoms that hold them. The others are held in place, and atoms that a translation of the slab relates share their constants.", "bands": "A band gathers nearby modes with one assignment, and gives their summed intensity and their mean wavenumber, weighted by the intensities of r²SCAN+rVV10's modes. Another method's modes, and those with every moving H replaced by D, are matched by overlap, and left out where that is poor. Modes under 300 cm⁻¹ aren't given, nor the slab's own, nor most that are dark because like groups move out of phase. A band's coupling is the kinetic energy that the held neighbours would have as free masses, as a share of its own. It's stated from 4%, where the band is less sure, and the band is left out from 8%, or from 30% for a ligand's own motion. Some that are given still lie among the slab's own phonons, and would mix with them.", "assignments": "Our code makes the assignments, by each bond's share of the potential energy and the bends' kinetic energies. Shares are rough for bends, and for bonds in a ring or a bridge, so a name with a share under half is unsure too. “On” lists a group's bonded neighbours, and a dash says nothing of a bond's order. Symmetric and antisymmetric compare a bridge's bonds to like atoms, and otherwise the like bonds of the atom that is named first. A skeletal bend changes the directions of the named atom's bonds to heavy atoms. Its share is scaled down above 1100 cm⁻¹, where such motion is mostly recoil. A force constant is the Cartesian one between the bond's two atoms, along the bond, and not a valence one.", "intensities": "An intensity is the usual double-harmonic one, per mole of cells, for only the named directions of the field. The normal one is from the slope of the whole cell's dipole, so it includes the slab's screening, and is that for a field in the vacuum. That slope is found from the forces in fields of ±0.1 V/Å. The in-plane one sums both directions, from PBEsol's Born charges by perturbation theory, with no dipole correction. These are rough on so few k-points, and what their sum misses zero by is taken off the slab's own heavy atoms. ", "anharmonicity": "“With anharmonicity” is an estimate for stretches of H, which takes each bond as a Morse oscillator whose exponent is from DFT's forces at ±0.06 Å, with one exponent for all of a carbon's H. It's rough for hydrogen-bonded groups."}, "known_errors": ["Against 31 measured bands of groups on semiconductors, r²SCAN+rVV10's wavenumbers (with anharmonicity for stretches of H, and otherwise harmonic) are a median 0.6% off, or 12 cm⁻¹, with 12 too high. 30 are within 6%, and the worst is 7% off. Of 23 differences of 20 cm⁻¹ or more between like bands, 23 have the right sign, and their median error is 30%. That passed our marks, which were a median of 2.5%, nine in ten within 6%, four signs in five, and differences to 50%.", "Intensities weren't checked on surfaces. In 21 measured bands of 8 small gases, r²SCAN+rVV10's are a median 18% off, and lie between 0.7 and 1.6 times the measured ones, which are themselves unsure by 10 to 20%.", "On 10 structures, letting one more shell of atoms move moved the bands above 1200 cm⁻¹ by a median of under 0.1% (at most 0.9%), and moved or split the lower ones by a median 0.7% (at most 7.4%). The former's intensities of over 10 km/mol changed by a median of under 1% (at most 87%).", "On 10 structures, a cutoff of 800 eV with finer grids (or on a metal a finer k-mesh and semicore shells) moved the bands above 1200 cm⁻¹ by a median 0.4% (at most 0.9%), and moved or split the lower ones by a median 0.2% (at most 2.1%). The former's intensities of over 10 km/mol changed by a median 3% (at most 25%).", "Wavenumbers are unscaled, and are for this one structure at rest, with its periodic images moving in phase. Overtones, Fermi resonances, line widths, temperature, other conformers and sites, and coupling to groups that are held are all left out."], "before_the_step": {"moving_atoms": "SiH", "modes_given": "3 of 6", "bands": [{"assignment": "Si–H stretch of SiH on three Si", "at": "Si55", "modes": 1, "harmonic_per_cm": {"r²SCAN+rVV10": 2156, "rev-vdW-DF2": 2081, "PBEsol": 2095}, "with_anharmonicity_per_cm": 2075, "harmonic_with_D_per_cm": 1551, "bond_Å": {"r²SCAN+rVV10": 1.493, "rev-vdW-DF2": 1.505, "PBEsol": 1.506}, "force_constant_eV_per_Å2": 16.1}, {"assignment": "bend of SiH on three Si", "at": "Si55", "modes": 2, "harmonic_per_cm": {"r²SCAN+rVV10": 619, "rev-vdW-DF2": 592, "PBEsol": 583}, "range_per_cm": [613, 621], "harmonic_with_D_per_cm": 458, "normal_intensity_km_per_mol": {"r²SCAN+rVV10": 0.2, "rev-vdW-DF2": 0.2, "PBEsol": 0.1}}], "agreement": "rev-vdW-DF2's wavenumbers lie a mean 3.9% below r²SCAN+rVV10's. PBEsol's wavenumbers lie a mean 4.3% below r²SCAN+rVV10's.", "positions_Å": "Si55 8.66 10.36 13.69; H79 8.28 10.74 15.09"}, "after_the_step": {"moving_atoms": "BSiCl₂", "modes_given": "4 of 12", "bands": [{"assignment": "antisymmetric B–Cl stretch of Cl on B", "at": "Cl82 Cl84", "modes": 1, "harmonic_per_cm": {"r²SCAN+rVV10": 879, "rev-vdW-DF2": 860, "PBEsol": 888}, "bond_Å": {"r²SCAN+rVV10": 1.75, "rev-vdW-DF2": 1.757, "PBEsol": 1.748}, "force_constant_eV_per_Å2": 17.2}, {"assignment": "symmetric B–Cl stretch of Cl on B", "at": "Cl82 Cl84", "share_percent": 46, "mixed_with": "Si–B stretch of B on two Cl and Si (42%)", "modes": 1, "harmonic_per_cm": {"r²SCAN+rVV10": 863, "rev-vdW-DF2": 840, "PBEsol": 851}, "bond_Å": {"r²SCAN+rVV10": 1.75, "rev-vdW-DF2": 1.758, "PBEsol": 1.748}, "force_constant_eV_per_Å2": 17.0}, {"assignment": "symmetric B–Cl stretch of Cl on B", "at": "Cl82 Cl84", "share_percent": 46, "mixed_with": "Si–B stretch of B on two Cl and Si (35%); motion of the slab's own bonds (19%)", "coupling_percent": 5, "modes": 1, "harmonic_per_cm": {"r²SCAN+rVV10": 443, "rev-vdW-DF2": 431, "PBEsol": 436}, "bond_Å": {"r²SCAN+rVV10": 1.75, "rev-vdW-DF2": 1.758, "PBEsol": 1.748}, "force_constant_eV_per_Å2": 17.1}, {"assignment": "skeletal bend at B on two Cl and Si", "at": "B81", "share_percent": 47, "mixed_with": "skeletal bend at Si on B and three Si (34%); motion of the slab's own bonds (18%)", "coupling_percent": 5, "modes": 1, "harmonic_per_cm": {"r²SCAN+rVV10": 427, "rev-vdW-DF2": 410, "PBEsol": 411}, "normal_intensity_km_per_mol": {"r²SCAN+rVV10": 0.1, "rev-vdW-DF2": 0.0, "PBEsol": 0.0}}], "agreement": "rev-vdW-DF2's wavenumbers lie a mean 2.9% below r²SCAN+rVV10's. PBEsol's wavenumbers lie a mean 1.4% below r²SCAN+rVV10's.", "positions_Å": "Si55 8.68 10.37 13.68; B81 8.12 10.84 15.54; Cl82 7.83 9.58 16.72; Cl84 7.89 12.51 16.02"}, "difference_spectrum": {"about": "r²SCAN+rVV10's harmonic spectrum of the moving groups alone, after the step less before, for a field along the normal, with Gaussian lines 20 cm⁻¹ wide at half height. These are its largest peaks above 950 cm⁻¹ that come from the bands given, each as the km/mol of one line of the same height. A band that only shifts makes a loss beside a gain, though one of the two can be too low or too weak to be listed. Gases aren't included. Nor are any groups that were held, whose intensities can change by as much or more, as an adsorbate screens or turns them.", "peaks": [{"per_cm": 2156, "mostly": "Si–H stretch of SiH on three Si"}], "held_groups": "By PBEsol's forces in fields of ±0.1 V/Å, and with each bond as a local mode, the held bonds' stretches' summed normal intensity goes from 95 to 66 km/mol for 7 Si–H."}, "run_times": ["r²SCAN+rVV10 relaxation in VASP, after a rough warm-up in PBEsol, 2 runs (80 to 82 atoms): 353 to 3,288 s each on 32 vCPUs (AMD EPYC, Intel Xeon).", "r²SCAN+rVV10 force constants and dipole derivatives by finite differences in VASP, after a rough warm-up in PBEsol, 2 runs (80 to 82 atoms): 1,701 to 4,525 s each on 32 vCPUs (AMD EPYC).", "r²SCAN+rVV10 forces in two fields along the normal in VASP, after a rough warm-up in PBEsol, 2 runs (80 to 82 atoms): 296 to 317 s each on 32 vCPUs (AMD EPYC).", "rev-vdW-DF2 relaxation in VASP, after a rough warm-up in PBEsol, 2 runs (80 to 82 atoms): 439 to 815 s each on 16 vCPUs (AMD EPYC, Intel Xeon).", "rev-vdW-DF2 force constants and dipole derivatives by finite differences in VASP, after a rough warm-up in PBEsol, 2 runs (80 to 82 atoms): 1,225 to 2,958 s each on 16 vCPUs (AMD EPYC).", "rev-vdW-DF2 forces in two fields along the normal in VASP, after a rough warm-up in PBEsol, 2 runs (80 to 82 atoms): 450 to 817 s each on 16 vCPUs (AMD EPYC, Intel Xeon).", "PBEsol relaxation in VASP, after a rough warm-up in PBEsol, 2 runs (80 to 82 atoms): 270 to 581 s each on 16 vCPUs (AMD EPYC).", "PBEsol force constants and dipole derivatives by finite differences in VASP, after a rough warm-up in PBEsol, 2 runs (80 to 82 atoms): 920 to 2,198 s each on 16 vCPUs (AMD EPYC, Intel Xeon).", "PBEsol Born charges by perturbation theory in VASP, after a rough warm-up in PBEsol, 2 runs (80 to 82 atoms): 1,192 to 1,426 s each on 16 vCPUs (AMD EPYC, Intel Xeon).", "PBEsol forces in two fields along the normal in VASP, after a rough warm-up in PBEsol, 2 runs (80 to 82 atoms): 228 to 493 s each on 16 vCPUs (AMD EPYC)."]}